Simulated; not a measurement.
{"formula": "PuMnGe", "space_group": "P6_3/mmc", "property": "electric field gradients and quadrupole couplings", "method": {"name": "r²SCAN", "program": "dft", "known_error": "In our tests on 74 crystals, none a known magnet or with a U, 83 quadrupole couplings lay typically 10% from the measured ones, but small ones can be far off, and in four salts with nearly degenerate d orbitals Fe's Mössbauer splittings were mostly 1.6 to 3 times too large."}, "notes": ["The gradients are for atoms at rest. Vzz is the tensor's principal value of largest size. A coupling is the size of eQVzz/h, for the isotope's tabulated quadrupole moment Q (Stone, IAEA, INDC(NDS)-0833, 2021).", "Spin–orbit coupling is left out, which can move the gradients at and beside Pu. In our tests it moved some heavy elements' by next to nothing, and Bi's in Bi₂Se₃ by over half.", "The gradients are those of the magnetic state, whose order, uneven filling of the orbitals or slight distortion can give a site a gradient or an asymmetry that the structure's symmetry forbids. Where it makes a site's atoms differ, the largest is given. An NQR line leaves out the hyperfine field of that order, which would split it.", "The remaining notes are on the crystal's structure and ground state.", "A partly filled 5f shell has several states in r²SCAN, and a calculation can end in one that is up to 0.1 eV per atom above the lowest, with another gap and another ranking of the magnetic orders. In our tests, r²SCAN's volumes for metals with moments on plutonium ran from 6% too small to 10% too large.", "The ground state's moments on plutonium are the spins alone, without the orbital moments that spin–orbit coupling brings. The real moments on plutonium, and their order, may be quite different, and in many such metals they vanish.", "DFT can miss strong correlation in the 5f bands of plutonium, so the real states at the Fermi level may be quite different.", "r²SCAN can give a metal moments that are too large, or that the real one lacks, and can choose the wrong order.", "r²SCAN's large moments on Mn made several metals' volumes over 5% too large in our tests."], "caution": "Some of these results are doubtful; see the notes after them.", "structure": {"cell": {"a": 4.534, "c": 6.575}, "sites": [["Pu", "2a", 0, 0, 0], ["Mn", "2c", "1/3", "2/3", 0.25], ["Ge", "2d", "1/3", "2/3", 0.75]], "relaxed_in": "r²SCAN", "starting_structure": "a calculated one from the Alexandria database"}, "values": {"sites": {"Pu": {"Vzz_1e21_V_per_m2": null}, "Mn": {"Vzz_1e21_V_per_m2": 6.35, "asymmetry": 0.0, "Vzz_axis": "along c", "isotope": "55Mn", "quadrupole_coupling_size_MHz": 50.7, "highest_NQR_line_MHz": 15.2}, "Ge": {"Vzz_1e21_V_per_m2": 5.88, "asymmetry": 0.0, "isotope": "73Ge", "quadrupole_coupling_size_MHz": 27.9, "highest_NQR_line_MHz": 4.65}}}, "ground_state": {"method": "r²SCAN", "program": "dft", "energy_above_hull_meV_per_atom": 0, "magnetic_order": "ferrimagnetic", "kind_of_order_is_decided_in_this_method": false}, "notes_on_the_results": {"notes": ["In 10²¹ V/m², Vzz comes out as +0.52 (asymmetry 0.00) at Pu. That isn't given as a value, since the f shell may be partly filled, and this calculation can't be relied on for which of its orbitals are filled.", "By Löwdin's projections, Mn's d orbitals hold 5.47 electrons, and dxy + dx²−y² − (dxz + dyz)/2 − dz² is +0.04, with z along the axis of Vzz. These counts move charge from anions to cations, so they compare only between sites with like neighbours, and to about 0.03 electron. A positive imbalance makes Vzz more positive, but uneven p orbitals, which aren't counted, often outweigh it.", "At Ge, a coarser mesh of k-points may change the gradient by up to a quarter, or by 0.04 × 10²¹ V/m² where it is small.", "The remaining notes are on the crystal's structure and ground state.", "Spin–orbit coupling takes the ground state's density of states at the Fermi level from 1.37 to 0.57 per eV per atom. So large a change may come from a sharp peak, and is then unreliable.", "Its orders lie further apart than couplings of spins could put them, mostly by their fillings of the 5f orbitals, so the order is in doubt."]}, "run_times": {"this_property": ["r²SCAN single point with electric field gradients, 2 runs (6 atoms, spin-polarised): 30 s (1,960 k-points) and 53 s (4,212 k-points) on 16 vCPUs (Intel Xeon).", "r²SCAN single point (6 atoms, 968 k-points, spin-polarised): 79 s on 4 vCPUs (Intel Xeon).", "Together these used 27 vCPU-minutes."]}}